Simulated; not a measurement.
{"formula": "Bi3S4", "space_group": "R-3m", "property": "optical response and colour of a metal", "method": {"name": "r²SCAN+rVV10", "program": "dft", "known_error": "In our tests on 21 metals, its reflectance near 633 nm missed the measured one by 4 percentage points in the median, but by 19 to 28 in copper, TiN and AuAl₂, and in an earlier test by 38 in VN."}, "notes": ["The spectrum is that of independent particles, without local fields or spin–orbit coupling. The free electrons' damping isn't calculated, but taken as 0.1 eV. The transitions between bands are smeared by 0.1 eV, and their lifetimes, which would smooth peaks and dips, are left out.", "A reflectance is a flat surface's at normal incidence, and the colour is that of its mirror reflection in daylight. They and ε are means over polarisations. The film is free-standing and has that mean ε, and the sunlight is AM1.5G. The sphere is far smaller than the wavelength, and a value for a range is a mean over photon energy. The dip is the lowest clear local minimum from 390 to 750 nm, and its place is only rough.", "Local fields would change ε most for light polarised perpendicular to its layers.", "The lowest plasmon is taken as the first energy at which ε₁ rises through zero with an ε₂ under 2, or under 5 if that zero is sharp. The strongest peak of energy loss can lie far higher. Over 8 eV ε₁ often grazes zero, so the plasmon can be many eV wide, and another zero could have counted. Its energy hasn't been tested against measurement."], "values": {"unscreened_plasma_energy_of_free_electrons_eV": 2.91, "least_unscreened_plasma_energy_over_polarisations_eV": 0.97, "polarisation_of_plasmon_and_onset": "across c", "lowest_plasmon_eV": 17.27, "interband_onset_eV": null, "reflectance_percent": {"450 nm": 50, "550 nm": 40, "633 nm": 33, "650 nm": 31}, "permittivity_at_633_nm": {"ε1": 13, "ε2": 4.1}, "dip_in_reflectance": {"wavelength_nm": 700, "reflectance_percent": 26}, "interband_ε2": {"0.5 eV": 54, "0.75 eV": 15, "1 eV": 11, "1.25 eV": 9.9, "1.5 eV": 7.0, "2 eV": 4.5, "3 eV": 21, "5 eV": 5.6}, "colour_CIELAB": {"L*": 69, "a*": -3, "b*": -11, "C*": 12}, "sunlight_absorbed_by_an_opaque_piece_percent": 56, "daylight_through_a_10_nm_film_percent": 37, "width_of_hyperbolic_range_eV": 0.3, "absorption_of_a_small_sphere_in_water_um2_per_um3": {"400 to 700 nm": 5.9, "700 to 1350 nm": 9.0}, "mean_interband_ε2_from_800_to_2500_nm": 15}, "structure": {"cell": {"a": 4.179, "c": 36.36}, "sites": [["Bi", "3a", 0, 0, 0], ["Bi", "6c", 0, 0, 0.4282], ["S", "6c", 0, 0, 0.1298], ["S", "6c", 0, 0, 0.291]], "relaxed_in": "r²SCAN+rVV10", "starting_structure": "a calculated one from the Alexandria database"}, "ground_state": {"method": "r²SCAN+rVV10", "program": "dft", "energy_above_hull_meV_per_atom": 113, "magnetic_order": "none"}, "notes_on_the_results": {"notes": ["The free electrons' plasma energy is 2.91 eV (3.5 across c and 1.0 along c). The plasmon is given for light polarised across c, where the crystal conducts best. That polarisation's ε₁ first rises through zero at 1.35 eV, but with an ε₂ of 6.5 that is too damped to count as a plasmon. The lowest zero that is sharp, or has little loss, is the plasmon at 17.27 eV.", "Up to 8 eV, the mean ε₂ of the transitions between bands has local peaks of 59 at 0.4 eV and 26 at 3.4 eV. For light polarised across c, the ε₂ of the transitions between bands is already over 1 at 0.3 eV, the lowest energy that is looked at, so no onset is given. A clear window, in which it stays under 1 just above the plasmon, is looked for only where the plasmon lies under 5 eV.", "At 633 nm, depending on the polarisation, it reflects 34% across c and 31% along c, a contrast of 4 points by the unrounded values.", "Between 0.5 and 5 eV, a small sphere of it in water absorbs with its most prominent peak at 1.33 eV, where its cross-section for each volume is 13 μm² per μm³ and ε is −0.42 + 6.8i for the polarisation that absorbs most. By 5 eV that cross-section has risen further, to 91. The sphere's plasmon needs ε₁ near −3.5 and a small ε₂.", "From 0.60 eV to 0.90 eV the crystal is hyperbolic: ε₁ is negative for one polarisation and positive for another, and in both larger in size than ε₂. The loss matters least at 0.71 eV, where ε is −36 + 23i across c and 18 + 12i along c. Its lower end is set by the negative ε₁, and just beyond it ε is −52 + 55i across c. Its upper end is set by the negative ε₁, and just beyond it ε is −12 + 12i across c."]}, "run_times": {"this_property": ["r²SCAN+rVV10 single point with independent-particle optics (7 atoms, 432 k-points, 51 empty bands): 16 min on 4 vCPUs (AMD EPYC)."]}}